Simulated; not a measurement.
{"material": "amorphous Si₁O₀.₈N₀.₈ on SiGe₃", "family": "amorphous insulators on silicon, germanium and other cubic channels", "design": {"channel": "SiGe3", "host": "Si", "guest": null, "share": 0.4, "nitrogen": 0.5}, "what": "one periodic stack of amorphous Si₁O₀.₈N₀.₈ and SiGe₃(001), with two interfaces", "formula": "Ge64N52O52Si81", "method": "A stack is periodic, with two abrupt interfaces on SiGe₃(001), and has no native oxide, interlayer, hydrogen or fixed charge. The insulator has just enough extra anions to take the electrons of the faces' cut bonds. The channel is an unstrained, ordered cell of eight atoms, and not a random alloy. The insulator was melted and quenched between the faces by the learned potential PET-MAD, with every mass set to 25 u, under restraints that keep the channel whole, its back bonds free of anions, the anions apart and the film unpolarised. Then r²SCAN relaxed it for up to about eight steps at one k-point, with the channel's inner planes held, and lined up the two sides by the potentials at their atoms. The insulator's edges are medians over 5 cells of the glass alone, which PET-MAD quenched and r²SCAN relaxed. They are from PBE0 with 1/ε∞ of exact exchange, in one snapshot of PET-MAD's zero-point and 300 K vibrations. The channel's edges are HSE06's at r²SCAN's lattice, with the valence edge raised as spin–orbit coupling raises r²SCAN's. The code is our DFT code, but for the channel's lattice and spin–orbit shift and the glass's ε∞, which are VASP's.", "check_against_measurements": {"summary": "This method failed its check, against internal photoemission from one group on 12 channels and photoemission from seven groups on silicon. Between channels, a change in the insulator's conduction edge over the channel's valence edge was 0.68 eV off (root mean square), where 0.5 was allowed and predicting no change gives 0.70. A change of insulator was 0.69 eV off for electrons, against 0.64, and 0.87 for holes, against 0.92. Without silica, both were about twice as far off as predicting no change. Against internal photoemission, the conduction edges of insulators other than silica lay 0.5 eV too low on silicon, on average, and 0.5 eV too high on germanium. Barriers for holes were 0.7 eV too high on average, and Al₂O₃'s and HfO₂'s on silicon 0.9 to 2.3 eV too high. Nine of the alloy channels weren't compared, SiGe among them. The channel's gap, which the barrier for electrons subtracts, is unchecked, as are the density, the permittivity and the bonds.", "properties": {}}, "caveats": ["The potential feels no long-range field, and it sets where the ions near the interface end up, and so the interface's dipole. Melting eight pairs again in r²SCAN moved their mean barriers by up to 0.7 eV, and the standard errors leave that out.", "A stack has a gap if r²SCAN gives it over 0.3 eV at its one k-point. The others are averaged in, and the mean is unsound if they are the majority.", "By our own rule, a cell is partly crystallised if its cations' strongest Bragg peak is over half a perfect crystal's. Glassy ones have 0.15 to 0.4 of it, and some lie between.", "The hybrid's gaps of these glasses can miss those of real films by about 2 eV either way. Silica's is 9.9 eV against a measured 8.9 (Afanas'ev and Stesmans, 2000)."], "this_stack": {"electron_barrier_ev": null, "hole_barrier_ev": null, "r2scan_gap_at_one_k_point_ev": 0.199}, "mean_of_all_stacks": {"electron_barrier_ev": null, "hole_barrier_ev": null, "percent_with_a_gap": 10.0}, "partly_crystallised": false, "strongest_bragg_peak_of_the_cations": 0.218, "mean_atom_of_the_channel_faces": {"bonds_to_insulator_anions": 1.812, "bonds_to_insulator_cations": 0.25, "bonds_along_the_face": 0.0, "share_with_under_four_bonds": 0.25}, "largest_force_left_ev_angstrom": 0.107, "quench_ps": 13.8, "structure_from_learned_potential": {"lattice_angstrom": [[11.229, 0.0, 0.0], [0.0, 11.229, 0.0], [0.0, 0.0, 32.442]], "sites_fractional": [["Ge", 0.0291, 0.0243, 0.4251], ["Ge", 0.2582, 0.2496, 0.4266], ["Ge", 0.0029, 0.4895, 0.4217], ["Ge", 0.3089, 0.7659, 0.45], ["Ge", 0.4648, 0.0114, 0.4456], ["Ge", 0.7336, 0.2499, 0.4286], ["Ge", 0.4797, 0.467, 0.4297], ["Ge", 0.6978, 0.6767, 0.4402], ["Ge", 0.3758, 0.1131, 0.3859], ["Ge", 0.3804, 0.6281, 0.3902], ["Ge", 0.8718, 0.1258, 0.3865], ["Ge", 0.8575, 0.6193, 0.389], ["Si", 0.1425, 0.3806, 0.3831], ["Si", 0.1375, 0.8595, 0.3945], ["Si", 0.6214, 0.3766, 0.384], ["Si", 0.6541, 0.8953, 0.4213], ["Si", 0.2436, 0.9888, 0.3471], ["Si", 0.2561, 0.5097, 0.3445], ["Si", 0.7409, 0.9903, 0.352], ["Si", 0.7462, 0.4959, 0.3437], ["Ge", 0.0027, 0.254, 0.3456], ["Ge", 0.998, 0.7526, 0.3491], ["Ge", 0.4986, 0.2458, 0.345], ["Ge", 0.5169, 0.7677, 0.351], ["Ge", 0.1264, 0.1236, 0.3029], ["Ge", 0.3736, 0.3764, 0.3029], ["Ge", 0.1264, 0.6236, 0.3029], ["Ge", 0.3736, 0.8764, 0.3029], ["Ge", 0.6264, 0.1236, 0.3029], ["Ge", 0.8736, 0.3764, 0.3029], ["Ge", 0.6264, 0.6236, 0.3029], ["Ge", 0.8736, 0.8764, 0.3029], ["Ge", 0.0014, 0.9986, 0.2586], ["Ge", 0.2486, 0.2514, 0.2586], ["Ge", 0.0014, 0.4986, 0.2586], ["Ge", 0.2486, 0.7514, 0.2586], ["Ge", 0.5014, 0.9986, 0.2586], ["Ge", 0.7486, 0.2514, 0.2586], ["Ge", 0.5014, 0.4986, 0.2586], ["Ge", 0.7486, 0.7514, 0.2586], ["Ge", 0.3736, 0.1236, 0.2154], ["Ge", 0.3736, 0.6236, 0.2154], ["Ge", 0.8736, 0.1236, 0.2154], ["Ge", 0.8736, 0.6236, 0.2154], ["Si", 0.1264, 0.3764, 0.2154], ["Si", 0.1264, 0.8764, 0.2154], ["Si", 0.6264, 0.3764, 0.2154], ["Si", 0.6264, 0.8764, 0.2154], ["Si", 0.2486, 0.9986, 0.1731], ["Si", 0.2486, 0.4986, 0.1731], ["Si", 0.7486, 0.9986, 0.1731], ["Si", 0.7486, 0.4986, 0.1731], ["Ge", 0.0014, 0.2514, 0.1731], ["Ge", 0.0014, 0.7514, 0.1731], ["Ge", 0.5014, 0.2514, 0.1731], ["Ge", 0.5014, 0.7514, 0.1731], ["Ge", 0.1264, 0.1236, 0.1298], ["Ge", 0.3736, 0.3764, 0.1298], ["Ge", 0.1264, 0.6236, 0.1298], ["Ge", 0.3736, 0.8764, 0.1298], ["Ge", 0.6264, 0.1236, 0.1298], ["Ge", 0.8736, 0.3764, 0.1298], ["Ge", 0.6264, 0.6236, 0.1298], ["Ge", 0.8736, 0.8764, 0.1298], ["Ge", 0.9979, 0.9989, 0.0869], ["Ge", 0.2494, 0.2543, 0.087], ["Ge", 0.0038, 0.4981, 0.0834], ["Ge", 0.2478, 0.7454, 0.0819], ["Ge", 0.5001, 0.9964, 0.0849], ["Ge", 0.7451, 0.264, 0.0851], ["Ge", 0.5013, 0.5022, 0.0815], ["Ge", 0.7441, 0.757, 0.0878], ["Ge", 0.3717, 0.1271, 0.0454], ["Ge", 0.3775, 0.6258, 0.0348], ["Ge", 0.8785, 0.1367, 0.0471], ["Ge", 0.8647, 0.6293, 0.0455], ["Si", 0.1414, 0.3792, 0.0406], ["Si", 0.118, 0.8792, 0.0418], ["Si", 0.6357, 0.3887, 0.0367], ["Si", 0.6298, 0.8771, 0.042], ["Si", 0.233, 0.0174, 0.0058], ["Si", 0.2652, 0.4813, 0.9915], ["Si", 0.7404, 0.0297, 0.0084], ["Si", 0.7499, 0.5325, 0.9935], ["Ge", 0.0442, 0.2148, 0.0051], ["Ge", 0.9669, 0.7707, 0.0013], ["Ge", 0.5197, 0.2306, 0.0026], ["Ge", 0.5617, 0.7648, 0.9804], ["O", 0.3871, 0.8144, 0.757], ["N", 0.2966, 0.4412, 0.728], ["O", 0.8031, 0.6332, 0.5686], ["Si", 0.6983, 0.2047, 0.5056], ["N", 0.4141, 0.1069, 0.4932], ["O", 0.5348, 0.6746, 0.8851], ["N", 0.6995, 0.5472, 0.6857], ["Si", 0.5158, 0.6245, 0.5061], ["O", 0.8646, 0.398, 0.7386], ["Si", 0.0187, 0.4802, 0.9431], ["O", 0.8803, 0.428, 0.54], ["N", 0.6558, 0.4056, 0.6078], ["O", 0.6463, 0.4407, 0.7622], ["Si", 0.0391, 0.9781, 0.6172], ["Si", 0.2889, 0.7777, 0.7923], ["Si", 0.8839, 0.6345, 0.9252], ["N", 0.3548, 0.7924, 0.8401], ["N", 0.0212, 0.5956, 0.9059], ["Si", 0.1886, 0.1772, 0.659], ["O", 0.7814, 0.8015, 0.6709], ["O", 0.1525, 0.0943, 0.6989], ["Si", 0.5708, 0.4106, 0.8045], ["O", 0.9227, 0.2298, 0.7973], ["Si", 0.6392, 0.1385, 0.7894], ["Si", 0.6064, 0.5037, 0.6462], ["Si", 0.758, 0.722, 0.5306], ["N", 0.9034, 0.1599, 0.8755], ["Si", 0.7793, 0.0677, 0.8744], ["Si", 0.3632, 0.8225, 0.9541], ["O", 0.7392, 0.0347, 0.6864], ["N", 0.3801, 0.7012, 0.4999], ["O", 0.1969, 0.4169, 0.8243], ["N", 0.5081, 0.247, 0.9457], ["N", 0.0108, 0.4345, 0.4703], ["Si", 0.0417, 0.3532, 0.6249], ["O", 0.3198, 0.2398, 0.6533], ["N", 0.7985, 0.6439, 0.7429], ["Si", 0.1855, 0.2932, 0.7992], ["Si", 0.7733, 0.1657, 0.7045], ["Si", 0.8337, 0.9672, 0.4975], ["O", 0.5443, 0.4674, 0.916], ["O", 0.1099, 0.5275, 0.6899], ["Si", 0.3975, 0.5259, 0.6988], ["Si", 0.5353, 0.6565, 0.5782], ["O", 0.1945, 0.9574, 0.8716], ["O", 0.2579, 0.637, 0.7839], ["Si", 0.1809, 0.6201, 0.9149], ["O", 0.7964, 0.2104, 0.5958], ["Si", 0.8209, 0.0793, 0.5777], ["Si", 0.7879, 0.5108, 0.8539], ["N", 0.7676, 0.0801, 0.5286], ["Si", 0.8797, 0.2946, 0.902], ["N", 0.3207, 0.9062, 0.9928], ["Si", 0.2063, 0.5801, 0.6562], ["O", 0.9853, 0.996, 0.8178], ["Si", 0.0688, 0.1261, 0.4935], ["O", 0.8299, 0.9817, 0.9717], ["N", 0.7958, 0.2955, 0.4797], ["N", 0.1784, 0.0913, 0.5293], ["Si", 0.4429, 0.3646, 0.9225], ["N", 0.6454, 0.8566, 0.9376], ["O", 0.1932, 0.7333, 0.5508], ["Si", 0.9497, 0.2843, 0.752], ["Si", 0.9237, 0.3533, 0.4997], ["N", 0.3823, 0.0907, 0.848], ["O", 0.58, 0.0025, 0.7786], ["O", 0.4084, 0.7249, 0.5838], ["Si", 0.3055, 0.0122, 0.5095], ["O", 0.5848, 0.8814, 0.8527], ["Si", 0.8399, 0.7088, 0.7881], ["Si", 0.778, 0.3277, 0.6242], ["Si", 0.6187, 0.5896, 0.9154], ["O", 0.2538, 0.4629, 0.6295], ["N", 0.7358, 0.0619, 0.8236], ["O", 0.1497, 0.6872, 0.6315], ["N", 0.5559, 0.2542, 0.81], ["O", 0.7778, 0.9726, 0.6091], ["O", 0.9724, 0.0639, 0.5796], ["O", 0.8717, 0.3998, 0.8659], ["N", 0.3195, 0.9255, 0.4633], ["N", 0.8884, 0.7701, 0.9499], ["O", 0.8263, 0.9345, 0.8899], ["Si", 0.4168, 0.2286, 0.8332], ["O", 0.5875, 0.6339, 0.6237], ["Si", 0.1533, 0.4007, 0.7126], ["O", 0.9702, 0.7699, 0.7896], ["O", 0.9963, 0.2333, 0.5156], ["O", 0.7548, 0.9421, 0.4562], ["N", 0.9049, 0.4246, 0.6203], ["O", 0.0211, 0.6004, 0.5756], ["N", 0.7606, 0.6025, 0.895], ["Si", 0.9822, 0.138, 0.8307], ["N", 0.9216, 0.1675, 0.7181], ["O", 0.0028, 0.3402, 0.9288], ["O", 0.6576, 0.4637, 0.8398], ["Si", 0.5488, 0.3861, 0.5662], ["N", 0.643, 0.0768, 0.9007], ["O", 0.3233, 0.2539, 0.7931], ["O", 0.5503, 0.7148, 0.8004], ["N", 0.1335, 0.1487, 0.447], ["N", 0.1511, 0.5385, 0.9629], ["O", 0.7534, 0.2735, 0.6708], ["O", 0.4288, 0.3344, 0.5899], ["N", 0.1331, 0.1727, 0.83], ["Si", 0.5023, 0.7271, 0.7519], ["N", 0.3987, 0.3386, 0.4588], ["Si", 0.1226, 0.1517, 0.5738], ["O", 0.1769, 0.8681, 0.7912], ["N", 0.0975, 0.3264, 0.7552], ["Si", 0.2965, 0.856, 0.8839], ["Si", 0.8985, 0.5245, 0.5756], ["Si", 0.7544, 0.4953, 0.7341], ["Si", 0.8098, 0.9394, 0.6574], ["Si", 0.5644, 0.9433, 0.9042], ["N", 0.6405, 0.1229, 0.988], ["O", 0.8269, 0.8526, 0.5296], ["Si", 0.0143, 0.0502, 0.7057], ["N", 0.4265, 0.4742, 0.8115], ["O", 0.3368, 0.9166, 0.5458], ["N", 0.614, 0.1721, 0.4608], ["N", 0.4721, 0.4435, 0.6631], ["O", 0.8447, 0.5959, 0.8187], ["Si", 0.3487, 0.5281, 0.7705], ["N", 0.9731, 0.0103, 0.4809], ["N", 0.2449, 0.7642, 0.9233], ["Si", 0.3676, 0.3665, 0.6331], ["O", 0.0146, 0.9487, 0.7404], ["N", 0.762, 0.2768, 0.931], ["N", 0.606, 0.7261, 0.5366], ["O", 0.3247, 0.6341, 0.6765], ["Si", 0.4876, 0.2379, 0.4858], ["N", 0.8799, 0.5219, 0.9636], ["N", 0.6444, 0.6215, 0.9677], ["N", 0.4184, 0.9072, 0.912], ["N", 0.1047, 0.292, 0.5855], ["N", 0.9597, 0.9792, 0.6617], ["Si", 0.3173, 0.4535, 0.8524], ["O", 0.6023, 0.7689, 0.7191], ["O", 0.3526, 0.407, 0.9606], ["Si", 0.6676, 0.9317, 0.8112], ["N", 0.14, 0.1123, 0.9823], ["Si", 0.7207, 0.6993, 0.701], ["O", 0.7528, 0.8236, 0.7981], ["Si", 0.2395, 0.077, 0.8488], ["Si", 0.0357, 0.8964, 0.7859], ["Si", 0.0974, 0.7184, 0.5868], ["O", 0.6959, 0.1879, 0.7461], ["Si", 0.5004, 0.752, 0.8455], ["N", 0.4612, 0.588, 0.7398], ["Si", 0.3316, 0.7717, 0.5445], ["N", 0.1587, 0.0755, 0.6191], ["N", 0.5801, 0.2828, 0.5286], ["Si", 0.7958, 0.8842, 0.9362], ["N", 0.576, 0.5724, 0.4616], ["N", 0.3856, 0.3293, 0.8741], ["Si", 0.6483, 0.1873, 0.9382], ["N", 0.5126, 0.5267, 0.5492], ["N", 0.1033, 0.3075, 0.6703], ["O", 0.0382, 0.8487, 0.5954], ["O", 0.7904, 0.6694, 0.4854], ["N", 0.2784, 0.5538, 0.8854]]}, "structure_after_r2scan": {"lattice_angstrom": [[11.229, 0.0, 0.0], [0.0, 11.229, 0.0], [0.0, 0.0, 32.442]], "sites_fractional": [["Ge", 0.0309, 0.0235, 0.4236], ["Ge", 0.2596, 0.2508, 0.4256], ["Ge", 0.0041, 0.4886, 0.4206], ["Ge", 0.312, 0.7635, 0.4476], ["Ge", 0.4643, 0.0064, 0.443], ["Ge", 0.7394, 0.2502, 0.4275], ["Ge", 0.4827, 0.4674, 0.4274], ["Ge", 0.6996, 0.6802, 0.4388], ["Ge", 0.3759, 0.1131, 0.385], ["Ge", 0.3829, 0.6275, 0.389], ["Ge", 0.8741, 0.1254, 0.3857], ["Ge", 0.8559, 0.6182, 0.3883], ["Si", 0.1459, 0.3832, 0.3825], ["Si", 0.1369, 0.8567, 0.3949], ["Si", 0.625, 0.3749, 0.3836], ["Si", 0.6556, 0.8958, 0.4207], ["Si", 0.2434, 0.9877, 0.3465], ["Si", 0.257, 0.5111, 0.3436], ["Si", 0.7414, 0.9905, 0.3513], ["Si", 0.7461, 0.4956, 0.3427], ["Ge", 0.0047, 0.256, 0.3456], ["Ge", 0.9981, 0.7517, 0.3486], ["Ge", 0.4992, 0.2463, 0.3444], ["Ge", 0.5205, 0.7687, 0.3514], ["Ge", 0.1264, 0.1236, 0.3029], ["Ge", 0.3736, 0.3764, 0.3029], ["Ge", 0.1264, 0.6236, 0.3029], ["Ge", 0.3736, 0.8764, 0.3029], ["Ge", 0.6264, 0.1236, 0.3029], ["Ge", 0.8736, 0.3764, 0.3029], ["Ge", 0.6264, 0.6236, 0.3029], ["Ge", 0.8736, 0.8764, 0.3029], ["Ge", 0.0014, 0.9986, 0.2586], ["Ge", 0.2486, 0.2514, 0.2586], ["Ge", 0.0014, 0.4986, 0.2586], ["Ge", 0.2486, 0.7514, 0.2586], ["Ge", 0.5014, 0.9986, 0.2586], ["Ge", 0.7486, 0.2514, 0.2586], ["Ge", 0.5014, 0.4986, 0.2586], ["Ge", 0.7486, 0.7514, 0.2586], ["Ge", 0.3736, 0.1236, 0.2154], ["Ge", 0.3736, 0.6236, 0.2154], ["Ge", 0.8736, 0.1236, 0.2154], ["Ge", 0.8736, 0.6236, 0.2154], ["Si", 0.1264, 0.3764, 0.2154], ["Si", 0.1264, 0.8764, 0.2154], ["Si", 0.6264, 0.3764, 0.2154], ["Si", 0.6264, 0.8764, 0.2154], ["Si", 0.2486, 0.9986, 0.1731], ["Si", 0.2486, 0.4986, 0.1731], ["Si", 0.7486, 0.9986, 0.1731], ["Si", 0.7486, 0.4986, 0.1731], ["Ge", 0.0014, 0.2514, 0.1731], ["Ge", 0.0014, 0.7514, 0.1731], ["Ge", 0.5014, 0.2514, 0.1731], ["Ge", 0.5014, 0.7514, 0.1731], ["Ge", 0.1264, 0.1236, 0.1298], ["Ge", 0.3736, 0.3764, 0.1298], ["Ge", 0.1264, 0.6236, 0.1298], ["Ge", 0.3736, 0.8764, 0.1298], ["Ge", 0.6264, 0.1236, 0.1298], ["Ge", 0.8736, 0.3764, 0.1298], ["Ge", 0.6264, 0.6236, 0.1298], ["Ge", 0.8736, 0.8764, 0.1298], ["Ge", 0.9973, 0.0, 0.0875], ["Ge", 0.2515, 0.2517, 0.0866], ["Ge", 0.0049, 0.4971, 0.0838], ["Ge", 0.2457, 0.7462, 0.0825], ["Ge", 0.5014, 0.9954, 0.0848], ["Ge", 0.7457, 0.2637, 0.0852], ["Ge", 0.5034, 0.5028, 0.0809], ["Ge", 0.747, 0.7559, 0.0874], ["Ge", 0.3741, 0.1255, 0.0444], ["Ge", 0.3648, 0.6175, 0.0361], ["Ge", 0.8772, 0.1345, 0.0473], ["Ge", 0.865, 0.6246, 0.045], ["Si", 0.1408, 0.3768, 0.0405], ["Si", 0.1165, 0.8788, 0.0431], ["Si", 0.6358, 0.3863, 0.0357], ["Si", 0.6312, 0.875, 0.0415], ["Si", 0.2364, 0.0105, 0.006], ["Si", 0.2626, 0.4761, 0.9903], ["Si", 0.7411, 0.0282, 0.0081], ["Si", 0.752, 0.5294, 0.9927], ["Ge", 0.0466, 0.2085, 0.0058], ["Ge", 0.9665, 0.7668, 0.0009], ["Ge", 0.5221, 0.2287, 0.002], ["Ge", 0.5678, 0.7648, 0.9792], ["O", 0.3896, 0.8136, 0.7559], ["N", 0.2988, 0.4419, 0.7269], ["O", 0.8055, 0.633, 0.5669], ["Si", 0.7019, 0.2053, 0.5044], ["N", 0.4169, 0.1045, 0.4902], ["O", 0.5378, 0.6741, 0.8841], ["N", 0.7009, 0.5474, 0.6843], ["Si", 0.5171, 0.625, 0.5039], ["O", 0.867, 0.398, 0.7375], ["Si", 0.0189, 0.4787, 0.9417], ["O", 0.8892, 0.431, 0.5381], ["N", 0.6573, 0.4047, 0.6061], ["O", 0.6491, 0.4395, 0.761], ["Si", 0.0414, 0.9781, 0.6159], ["Si", 0.2918, 0.7771, 0.7913], ["Si", 0.8848, 0.6335, 0.924], ["N", 0.3574, 0.7926, 0.8391], ["N", 0.0226, 0.5961, 0.9049], ["Si", 0.1898, 0.1789, 0.657], ["O", 0.7826, 0.8017, 0.6695], ["O", 0.1546, 0.0958, 0.697], ["Si", 0.5727, 0.4088, 0.8033], ["O", 0.9252, 0.2282, 0.7958], ["Si", 0.6414, 0.1371, 0.7884], ["Si", 0.6085, 0.5029, 0.6447], ["Si", 0.7595, 0.7214, 0.5289], ["N", 0.906, 0.1596, 0.8741], ["Si", 0.7816, 0.0679, 0.8736], ["Si", 0.3673, 0.8189, 0.9537], ["O", 0.7417, 0.0346, 0.6851], ["N", 0.3801, 0.7003, 0.4979], ["O", 0.2004, 0.4166, 0.8225], ["N", 0.5099, 0.2464, 0.9449], ["N", 0.0205, 0.4231, 0.4674], ["Si", 0.0434, 0.3532, 0.6238], ["O", 0.3214, 0.241, 0.6517], ["N", 0.7999, 0.6438, 0.7416], ["Si", 0.1879, 0.2924, 0.7978], ["Si", 0.7753, 0.1657, 0.7034], ["Si", 0.8353, 0.9678, 0.4962], ["O", 0.5434, 0.4667, 0.9148], ["O", 0.1137, 0.5288, 0.6885], ["Si", 0.4014, 0.5254, 0.698], ["Si", 0.5366, 0.6551, 0.5762], ["O", 0.1973, 0.9566, 0.871], ["O", 0.2614, 0.6365, 0.7829], ["Si", 0.182, 0.6188, 0.9137], ["O", 0.7998, 0.2099, 0.5948], ["Si", 0.823, 0.0788, 0.5765], ["Si", 0.7888, 0.5095, 0.8528], ["N", 0.7699, 0.0801, 0.5275], ["Si", 0.882, 0.2938, 0.9007], ["N", 0.3276, 0.9003, 0.9933], ["Si", 0.2108, 0.582, 0.6553], ["O", 0.9879, 0.995, 0.8164], ["Si", 0.0707, 0.1258, 0.4921], ["O", 0.8327, 0.9801, 0.9719], ["N", 0.8018, 0.2946, 0.4789], ["N", 0.1816, 0.0904, 0.5274], ["Si", 0.4435, 0.3626, 0.9217], ["N", 0.6487, 0.8566, 0.9369], ["O", 0.1937, 0.7341, 0.5494], ["Si", 0.9522, 0.2839, 0.7507], ["Si", 0.93, 0.3517, 0.4987], ["N", 0.3843, 0.0882, 0.8463], ["O", 0.5817, 0.0013, 0.7776], ["O", 0.4094, 0.723, 0.5817], ["Si", 0.3075, 0.0109, 0.5068], ["O", 0.5877, 0.8806, 0.8521], ["Si", 0.8414, 0.708, 0.787], ["Si", 0.779, 0.3271, 0.623], ["Si", 0.6194, 0.5875, 0.9145], ["O", 0.2578, 0.4652, 0.6282], ["N", 0.7382, 0.0611, 0.8226], ["O", 0.1562, 0.6896, 0.6303], ["N", 0.5572, 0.2526, 0.8085], ["O", 0.7801, 0.9722, 0.6079], ["O", 0.9738, 0.0621, 0.5781], ["O", 0.8736, 0.3989, 0.8644], ["N", 0.318, 0.9247, 0.4604], ["N", 0.8894, 0.7685, 0.9494], ["O", 0.8292, 0.9353, 0.8895], ["Si", 0.4182, 0.2268, 0.832], ["O", 0.5886, 0.6325, 0.6216], ["Si", 0.1558, 0.4013, 0.7114], ["O", 0.9715, 0.7693, 0.7878], ["O", 0.0001, 0.2314, 0.516], ["O", 0.7558, 0.9439, 0.455], ["N", 0.9059, 0.4235, 0.6185], ["O", 0.0234, 0.6013, 0.5759], ["N", 0.7615, 0.6003, 0.894], ["Si", 0.9842, 0.1369, 0.8294], ["N", 0.9238, 0.1684, 0.7164], ["O", 0.0054, 0.3396, 0.9269], ["O", 0.6591, 0.4611, 0.8389], ["Si", 0.5501, 0.3858, 0.5644], ["N", 0.6446, 0.076, 0.8995], ["O", 0.3254, 0.2526, 0.7917], ["O", 0.5526, 0.7152, 0.7995], ["N", 0.1328, 0.1506, 0.4454], ["N", 0.1524, 0.5356, 0.9611], ["O", 0.7541, 0.2733, 0.6695], ["O", 0.4298, 0.336, 0.5882], ["N", 0.1354, 0.1718, 0.8286], ["Si", 0.505, 0.7264, 0.7511], ["N", 0.4028, 0.3361, 0.456], ["Si", 0.1257, 0.1516, 0.5719], ["O", 0.1787, 0.8659, 0.79], ["N", 0.1, 0.326, 0.7538], ["Si", 0.2993, 0.8555, 0.8832], ["Si", 0.9009, 0.5249, 0.5747], ["Si", 0.7563, 0.495, 0.7329], ["Si", 0.8121, 0.9397, 0.6562], ["Si", 0.5671, 0.943, 0.9036], ["N", 0.6416, 0.1205, 0.9867], ["O", 0.8278, 0.8522, 0.5278], ["Si", 0.017, 0.0511, 0.7044], ["N", 0.4293, 0.4727, 0.8103], ["O", 0.3397, 0.9147, 0.5429], ["N", 0.6192, 0.1731, 0.4593], ["N", 0.4746, 0.443, 0.6617], ["O", 0.8451, 0.5951, 0.8176], ["Si", 0.3517, 0.5272, 0.7696], ["N", 0.9744, 0.0108, 0.4796], ["N", 0.2486, 0.7622, 0.9224], ["Si", 0.3698, 0.3672, 0.6316], ["O", 0.0184, 0.9493, 0.739], ["N", 0.764, 0.2748, 0.9295], ["N", 0.6075, 0.725, 0.5347], ["O", 0.3298, 0.6342, 0.6755], ["Si", 0.4911, 0.2357, 0.4833], ["N", 0.8815, 0.5208, 0.9621], ["N", 0.6459, 0.6185, 0.9668], ["N", 0.4215, 0.9047, 0.9113], ["N", 0.1094, 0.2909, 0.5853], ["N", 0.9617, 0.9797, 0.6604], ["Si", 0.3197, 0.4521, 0.8514], ["O", 0.604, 0.7688, 0.7179], ["O", 0.3542, 0.4053, 0.9604], ["Si", 0.6696, 0.9312, 0.8102], ["N", 0.1425, 0.1069, 0.9833], ["Si", 0.7223, 0.6993, 0.6998], ["O", 0.7543, 0.8227, 0.7971], ["Si", 0.2416, 0.0763, 0.8479], ["Si", 0.0379, 0.8957, 0.7844], ["Si", 0.1, 0.7192, 0.5861], ["O", 0.6979, 0.1862, 0.745], ["Si", 0.5028, 0.752, 0.8447], ["N", 0.4645, 0.5873, 0.739], ["Si", 0.3322, 0.7702, 0.5425], ["N", 0.1602, 0.0757, 0.6175], ["N", 0.5819, 0.2818, 0.5269], ["Si", 0.7993, 0.8847, 0.9357], ["N", 0.577, 0.5758, 0.4592], ["N", 0.3863, 0.3272, 0.8731], ["Si", 0.6498, 0.1863, 0.9373], ["N", 0.515, 0.5259, 0.5468], ["N", 0.1058, 0.3096, 0.669], ["O", 0.0391, 0.8486, 0.5943], ["O", 0.7933, 0.6675, 0.4841], ["N", 0.279, 0.5519, 0.8843]]}, "definitions": "The barrier for holes is the channel's valence edge less the insulator's, and that for electrons is the insulator's conduction edge less the channel's. By our own rule, the glass's valence edge passes over one filled level for every 20 anions, which in oxides usually puts it 0.2 to 0.7 eV under the highest, and with nitrogen can put it further. Its conduction edge passes over up to as many empty levels that are spread over fewer than ten atoms.", "notes_on_the_results": {"why_null": "Most of this design's stacks have no gap, so charge can cross their interfaces and pin the line-up. The mean barriers are left null, as are those of each stack with no gap."}, "run_times": ["r²SCAN and HSE06 on the channel's crystal in our DFT code (8 atoms): 227 s on 16 vCPUs (AMD EPYC).", "melt, quench and vibrations of the glass with PET-MAD, 6 runs (125 atoms): 1,807 to 3,124 s each on 4 vCPUs (AMD EPYC).", "r²SCAN relaxation of the glass in our DFT code, 5 runs (125 atoms): 89 to 434 s each on 16 vCPUs (AMD EPYC).", "levels of the glass in our DFT code, once with HSE06 and twice with dielectric-dependent PBE0, 5 runs (125 atoms): 281 to 481 s each on 16 vCPUs (AMD EPYC, Intel Xeon).", "r²SCAN relaxation of the glass in our DFT code, with no result: 279 s on 16 vCPUs (AMD EPYC).", "melt and quench of the insulator on the channel with PET-MAD, 10 runs (249 atoms): 1,032 to 2,041 s each on 16 vCPUs (AMD EPYC).", "r²SCAN relaxation of the stack in our DFT code, 10 runs (249 atoms): 217 to 442 s each on 16 vCPUs (AMD EPYC, Intel Xeon)."]}